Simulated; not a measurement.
{"property": "core-level binding energies and their shifts (XPS)", "surface": "Ir(111), with a quarter layer of O in fcc hollows (2×2)", "species": "NH3 (ammonia), adsorbed whole. Its N is bonded to 1 Ir of the surface.", "structure_from": "r²SCAN+rVV10 in our DFT code relaxed it, after a search with a learned potential. It's the lowest structure found in which the adsorbate stays whole, and its reactions, which may lead lower, weren't searched for. In that functional it lies at -1.74 eV from the clean slab and the free adsorbate.", "series": ["Core levels after adsorption of the hydrides of C, N, O and F on Ir(111), with a quarter layer of O in fcc hollows (2×2), changing the element", "Core levels after adsorption of the hydrides of group 15 on Ir(111), with a quarter layer of O in fcc hollows (2×2), changing the element", "Core levels after adsorption of ammonia and the methylamines on Ir(111), with a quarter layer of O in fcc hollows (2×2), changing the number of methyl groups", "Core levels after adsorption of ammonia and the primary amines, RNH2, on Ir(111), with a quarter layer of O in fcc hollows (2×2), changing the group R", "Core levels after adsorption of NHx on Ir(111), with a quarter layer of O in fcc hollows (2×2), changing the number of H", "Core levels after adsorption of NH3 on metals with adsorbed O, changing the metal, with its usual cover of O"], "slab": "The slab was cut from the bulk crystal, with 4 atomic layers. The lowest 2 are held at the bulk's places. Here its cell has 64 Ir, 4 O, N and 3 H in all, on 1.02 nm², which makes 0.98 of the added species per nm².", "definition": "A binding energy is the energy that takes one electron out of that atom's core shell, with the other electrons relaxed and the nuclei held, as in the main line of an X-ray photoelectron spectrum (XPS). It counts from the Fermi level. For a shift from a gas, the clean face's work function is added. A shift is this line less the other, so that a positive one is a higher binding energy. Its initial-state part is the change in the depth of the shell's Kohn–Sham level without a hole, and its final-state part is the rest, which is negative where the hole is better screened. Satellites, multiplets and vibrations are left out.", "method": "Plane-wave PAW DFT in VASP 6.6.1, in r²SCAN, RPBE and PBEsol, all on that one structure, with a cutoff of 450 eV, real-space projectors, Gaussian smearing of 0.15 eV, a shifted 3×3 mesh, and the Coulomb kernel cut off across the vacuum. The PAW files are Ir, O, N_GW and H. Each energy is the difference of two self-consistent total energies, with and without the hole (ΔSCF). The hole is spherical and has no spin, and the rest of the core is frozen. The runs have no spin. The electron goes to the Fermi level. Our own classical correction, for a charge and its mirror image with the calculated dipole, takes out the repulsion of the hole's periodic images. Charges are Bader's, from critic2, and count the hole's own. They're only a rough guide to a shift, since a hole makes its atom's basin swell, and the border between two atoms of one element moves easily. So a species' gain of Bader electrons overstates what the hole draws from the slab, most of all where its atom is bonded to the surface. A bond here is a distance within about 0.4 Å of the sum of two covalent radii.", "scale": "The calculation gives only differences, so each functional is made to match one measured line of each element, which no shift depends on: N 1s at 405.52 eV in NH3 gas (as given by Jana and Herbert, 2023); Ir 4f7/2 at 60.8 eV from the Fermi level in iridium (as given by the X-Ray Data Booklet).", "known_errors": "Our lab check was on faces of metals, clean and with atoms or small molecules. r²SCAN missed 19 measured shifts of the substrate's own top atoms by 0.07 eV on average, or 20% of their mean size (RPBE by 0.06 eV and PBEsol by 0.06 eV), and by 0.1 at most, and had the right sign in 15 of the 15 of 0.2 eV or more. It missed 34 binding energies by 0.20 eV on average, or 0.05% (RPBE by 0.26 eV and PBEsol by 0.27 eV), and by 0.7 at most. In a change of those from one species or surface to another it missed by 0.29 eV, or 23% of the changes' mean size. That met our own marks. On the molecules by which we chose the PAW files, r²SCAN's shifts differed on average from those of all-electron PySCF, whose whole core relaxes, by 0.04 eV for N (1%; 8 molecules; 0.02 eV in the final-state part alone). No all-electron calculation has tested the frozen core of Ir. In tests on Al, Cu or Ru, a line moved by 0.02 eV on average and 0.07 at most with the holes twice as far apart, at the same coverage (6 holes, in PBEsol); by 0.01 eV on average and 0.02 at most with a finer k-mesh (6 holes, in PBEsol); by 0.04 eV on average and 0.14 at most with a cutoff of 600 eV and exact projectors (6 holes, in r²SCAN). At the top of a tall species the holes' distance moved one by 0.11 eV. No thicker slab of a metal was tested. No shift of a surface species from a free molecule was checked against measurements, and such a one also has the error of the face's vacuum level. The lines are for this coverage, and include the field of the species in the other cells. In three PBEsol tests outside metals, a quarter of the coverage moved a line by 0.14 to 0.37 eV, or 14 to 27% of the species' change to the vacuum level. A line also depends on its structure: bonds 0.02 Å shorter moved one molecule's Hf 4f by 0.22 eV.", "substrate": {"about": "Its own lines are of a hole in a supercell of 64 atoms of the bulk crystal, at the slab's calculated lattice. The scales' crystals have lattices of their own, so even a pure metal's line can differ a little from the one that sets its scale.", "binding_energy_eV": {"Ir 4f7/2": {"r²SCAN": 60.81, "RPBE": 60.81, "PBEsol": 60.81}}, "clean_face's_work_function_eV": {"r²SCAN": 5.71, "RPBE": 5.47, "PBEsol": 5.73}, "work_function_with_the_species_in_r²SCAN_eV": 4.78}, "lines": [{"line": "N 1s", "atom": "N1", "which_is": "N in NH3, bonded to 3 H, and to Ir of the surface", "atoms_like_it_with_itself": 1, "bond_lengths_ang": {"H": [1.02, 1.02, 1.02], "surface Ir": [2.13]}, "height_over_the_clean_face's_outermost_heavy_atom_ang": 0.9, "binding_energy_eV": {"r²SCAN": 400.2, "RPBE": 400.26, "PBEsol": 400.19}, "shifts": [{"from": "free NH3's N bonded to 3 H", "eV": {"r²SCAN": 0.39, "RPBE": 0.21, "PBEsol": 0.4}, "initial-state_part_in_r²SCAN_eV": 3.78, "final-state_part_in_r²SCAN_eV": -3.39}], "in_r²SCAN": {"bader_charge_without_and_with_the_hole_e": [-1.21, -1.3], "species'_gain_of_bader_electrons_with_the_hole": 0.39, "correction_for_the_hole's_images_already_included_eV": -0.04}}, {"line": "Ir 4f7/2", "atom": "Ir2", "which_is": "surface Ir bonded to 9 Ir, and to N of the species", "atoms_like_it_with_itself": 1, "bond_lengths_ang": {"Ir": "2.72 to 2.73", "species N": [2.13]}, "height_over_the_clean_face's_outermost_heavy_atom_ang": -1.2, "binding_energy_eV": {"r²SCAN": 60.57, "RPBE": 60.56, "PBEsol": 60.57}, "shifts": [{"from": "the substrate's own line", "eV": {"r²SCAN": -0.24, "RPBE": -0.24, "PBEsol": -0.23}, "initial-state_part_in_r²SCAN_eV": -0.37, "final-state_part_in_r²SCAN_eV": 0.13}], "in_r²SCAN": {"bader_charge_without_and_with_the_hole_e": [0.12, -0.04], "correction_for_the_hole's_images_already_included_eV": 0.0}}], "agreement_of_the_functionals": {"shifts_whose_sign_they_agree_on": 2, "shifts_whose_sign_they_disagree_on": 0, "their_mean_span": "0.10 eV, or 31% of the shifts' mean size"}, "clean_face's_top_atoms'_binding_energies_in_r²SCAN_eV": ["Ir bonded to O and 9 Ir, 1.2 Å deep: 60.71", "Ir bonded to 9 Ir, 1.3 Å deep: 60.08", "Ir bonded to 12 Ir, 3.4 Å deep: 60.88"], "structure": {"about": "In Å, with z along the outward normal. The atoms with lines are numbered, and the rest of the species and the slab's nearest atoms follow.", "cell_ang": [[10.844, 0.0, 0.0], [-5.422, 9.391, 0.0], [0.0, 0.0, 20.0]], "atoms": ["N1 0.00 0.00 0.00", "Ir2 0.01 0.00 -2.13", "H 0.83 0.48 0.35", "H 0.00 -0.96 0.35", "H -0.83 0.48 0.34", "O 0.00 -3.11 -0.90", "O -2.69 1.55 -0.90", "O 2.70 1.56 -0.90", "Ir 0.01 -1.56 -4.36", "Ir -1.34 0.77 -4.37", "Ir 1.35 0.77 -4.36", "Ir -1.42 -2.33 -2.14", "Ir -2.73 -0.07 -2.14", "Ir 1.42 -2.33 -2.14", "Ir -1.30 2.40 -2.14", "Ir 2.73 -0.06 -2.14", "Ir 1.31 2.39 -2.14"]}, "run_times": ["the ground state of a slab in VASP, in PBEsol and then RPBE and then r²SCAN (72 atoms): 2,086 s on 16 vCPUs (Intel Xeon).", "a core hole of a slab in VASP, in PBEsol and then RPBE and then r²SCAN, 2 runs (72 atoms): 1,953 to 2,017 s each on 16 vCPUs (AMD EPYC)."]}